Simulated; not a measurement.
{"formula": "BaPtAuBi2", "space_group": "P2_1/m", "property": "Bader charges", "method": {"name": "r²SCAN+rVV10, with Bader's analysis of the density", "program": "our DFT code", "known_error": "In our tests on over 100 crystals, our DFT code's and VASP's mean charges of an element differed by 0.01 e in the median, and by about 0.3 e at most, in perchlorates, where our DFT code's match a calculation with all the electrons."}, "notes": ["Sites are numbered by element in the order of the structure's list, and are given only where an element's atoms differ by 0.05 e or more.", "A Bader charge is not an oxidation state: in a salt it's usually smaller, and in an alloy it also counts how the atoms share the space.", "Our own script averages the atoms' charges, and gives any maximum of the density on a bond between two like atoms of a non-metal or metalloid to those atoms.", "Electrons between the atoms, as in an electride, count as an atom's unless the density has a maximum there.", "The values leave out spin–orbit coupling."], "structure": {"cell": {"a": 4.98, "b": 4.926, "c": 11.019, "beta": 91.3}, "sites": [["Ba", "2e", 0.2361, 0.25, 0.2463], ["Pt", "2e", 0.2526, 0.25, 0.6183], ["Au", "2e", 0.8022, 0.25, 1.0006], ["Bi", "2e", 0.2933, 0.25, 0.865], ["Bi", "2e", 0.748, 0.25, 0.501]], "relaxed_in": "r²SCAN+rVV10", "starting_structure": "a calculated one from the Open Quantum Materials Database"}, "values": {"mean_charges_e": {"Ba": 1.32, "Pt": -1.09, "Au": -0.66, "Bi": 0.21}, "charges_of_unlike_sites_e": {"Bi1": 0.13, "Bi2": 0.3}, "mean_basin_volumes_Å3": {"Ba": 27.2, "Pt": 27.5, "Au": 26.4, "Bi": 27.0}}, "ground_state": {"method": "r²SCAN+rVV10", "program": "our DFT code", "energy_above_hull_meV_per_atom": 0, "magnetic_order": "none"}, "run_times": {"this_property": ["Our DFT code, r²SCAN+rVV10 single point with Bader charges (10 atoms, 360 k-points): 24 s on 16 vCPUs (AMD EPYC)."]}}